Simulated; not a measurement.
{"material": "amorphous Sb₃₉Ge₂₃Te₂₃Se₁₅", "family": "selector and phase-change alloys", "design": {"base": "Sb", "second": "Te", "second_percent": 23, "third": "Ge", "third_percent": 23, "fourth": "Se", "fourth_percent": 15}, "nominal_atomic_percent": {"Ge": 23.0, "Sb": 39.0, "Se": 15.0, "Te": 23.0}, "method": "One cell of this glass, which learned potentials quenched from the melt and DFT then relaxed. One cell's values scatter about the glass's. The melts were cooled under a load, which was chosen to bring six trial glasses near their measured densities. So fast a quench leaves more disorder than a real glass has, and the composition may really crystallise or unmix. VASP then calculated the cells in r²SCAN+rVV10 at one k-point, without spin. A cell counts as relaxed if no force is over 0.15 eV/Å. A learned potential proposes how the ions follow a strain or a field, and directions in which it slides are pinned. That can leave one cell's modulus a fifth too high. The moduli are Voigt's averages, an upper bound. Neighbours are counted within 0.4 Å of the sum of their covalent radii but not across four-membered rings, and their means are over the atoms. The mean bond length averages each kind of bond's median. The formation energy is from the elements' crystals and molecules, whose runs had their own cutoff and k-meshes, with no correction. The electrons' responses are plain r²SCAN's. The spectrum is of independent electrons on a finer mesh, with the empty bands raised by HSE06's shift. Tauc's line is fitted where α is 100,000 to 400,000 per cm. The index is at 1550 nm, from that spectrum alone. The index leaves out the defects' absorption, below the Tauc gap or under 0.25 eV in r²SCAN. A nearly gapless cell's index can be a fifth from the others'.", "check_against_measurements": {"summary": "Against measurements on chalcogenide films and glasses, this method's mean error, and its root-mean-square error in a change, were: density 3% low and 4% (32 cases, and 1 with no value); Young's modulus 14% low and 20% (32 cases); index 7% high and 11% (18 cases); dielectric constant κ 4% high and 24% (8 cases, and 2 with no value); Tauc gap 22% low and 29% (27 cases). Over amorphous materials of all sorts, they were 1% high and 2% for 50 bond lengths, and 1% high and 13% for 53 coordination numbers. Between like materials the Tauc gap did no better than predicting no change. There were too few cases to judge dielectric constant κ. No formation energy or thermal conductivity was compared.", "properties": {"density": {"bar": "met", "least_change_taken_as_resolved": "10%"}, "Young's modulus": {"bar": "missed, with an error in a change of 20%, against a bar of 13% and 44% for predicting no change", "least_change_taken_as_resolved": "22%"}, "refractive index": {"bar": "missed, with an error in a change of 11%, against a bar of 3.5% and 22% for predicting no change", "least_change_taken_as_resolved": "13%"}, "mean bond length": {"bar": "missed, with an error in a change of 2.7% among films, against a bar of 2% and 22% for predicting no change", "least_change_taken_as_resolved": "4%"}, "mean coordination number": {"bar": "missed, with an error in a change of 13% (15% among films), against a bar of 10% and 69% for predicting no change", "least_change_taken_as_resolved": "17%"}}, "failed": {"Tauc gap, between like materials": "an error in a change of 29%, against a bar of 9% and 24% for predicting no change"}}, "atoms_in_the_cell": {"Ge": 23, "Sb": 38, "Se": 15, "Te": 23}, "density_g_per_cm3": 5.587, "youngs_modulus_gpa": 29.533, "mean_coordination": 2.99, "mean_bond_length_angstrom": 2.72, "formation_energy_ev_per_atom": 0.028, "bulk_modulus_gpa": 20.357, "shear_modulus_gpa": 11.736, "failures": [], "structure_from_the_learned_potential": {"cubic_cell_side_angstrom": 14.452, "positions_angstrom": {"Ge": [[12.802, 1.12, 0.08], [11.772, 4.992, 10.629], [0.193, 11.244, 11.832], [9.576, 11.538, 11.519], [12.276, 4.707, 5.871], [13.253, 6.28, 9.208], [9.637, 2.177, 12.352], [2.518, 6.811, 2.21], [3.634, 2.153, 0.832], [8.572, 7.466, 2.767], [11.352, 10.622, 5.999], [7.225, 9.338, 14.105], [0.857, 6.144, 6.291], [11.175, 9.195, 0.235], [8.986, 10.058, 5.829], [9.248, 13.748, 5.218], [3.658, 4.07, 7.722], [11.888, 9.802, 8.379], [9.66, 0.733, 1.662], [13.365, 9.656, 10.446], [0.119, 9.233, 1.375], [11.744, 0.962, 12.32], [2.64, 11.687, 0.056]], "Sb": [[8.632, 1.832, 9.905], [5.536, 9.221, 4.311], [8.693, 7.709, 7.113], [6.341, 5.912, 9.286], [1.002, 1.168, 14.312], [14.212, 4.27, 7.806], [12.219, 8.127, 12.426], [9.939, 3.252, 2.565], [6.277, 10.602, 9.435], [3.884, 7.98, 0.07], [11.685, 2.256, 4.714], [9.823, 4.522, 13.799], [9.906, 6.524, 11.666], [12.351, 1.303, 8.184], [5.471, 1.788, 11.547], [1.209, 13.333, 1.559], [4.184, 14.171, 8.087], [2.853, 3.073, 11.498], [8.103, 10.019, 3.284], [3.356, 10.498, 9.996], [7.013, 5.197, 13.58], [2.479, 12.553, 6.336], [0.518, 3.078, 2.104], [11.845, 12.978, 11.251], [0.186, 6.54, 12.853], [6.213, 2.503, 14.276], [1.504, 9.534, 13.538], [4.183, 10.336, 1.726], [7.718, 12.173, 6.849], [12.447, 10.673, 2.111], [10.622, 3.546, 8.687], [6.312, 4.953, 4.455], [0.817, 7.946, 9.768], [8.252, 0.463, 13.861], [1.697, 12.949, 10.286], [0.517, 8.805, 7.003], [4.577, 11.969, 12.686], [2.872, 1.132, 4.616]], "Se": [[10.29, 7.1, 1.129], [9.406, 10.679, 13.865], [12.44, 3.289, 1.069], [14.101, 5.487, 4.329], [3.881, 14.447, 12.724], [11.73, 14.026, 1.523], [13.526, 4.283, 12.132], [6.268, 11.577, 0.24], [12.027, 7.504, 7.481], [3.186, 5.641, 5.983], [7.474, 4.316, 10.966], [8.326, 13.709, 2.988], [0.195, 1.3, 3.928], [13.301, 12.133, 13.56], [2.986, 10.072, 7.319]], "Te": [[3.822, 14.002, 2.441], [7.105, 2.576, 3.257], [5.941, 8.163, 6.991], [9.29, 1.773, 6.154], [3.054, 4.597, 13.865], [3.529, 3.556, 3.143], [0.11, 12.651, 7.957], [10.247, 13.956, 8.949], [3.505, 5.436, 10.003], [9.139, 5.869, 4.858], [11.812, 13.038, 5.181], [7.297, 12.785, 11.016], [13.76, 1.299, 10.649], [5.562, 12.009, 5.004], [5.663, 0.738, 5.902], [9.53, 9.638, 9.627], [6.291, 6.417, 1.85], [1.807, 9.274, 3.37], [6.254, 8.73, 11.609], [14.285, 6.595, 1.261], [2.237, 1.844, 8.029], [12.281, 8.862, 4.295], [6.254, 3.656, 7.477]]}}, "structure_relaxed_by_dft": {"cubic_cell_side_angstrom": 14.575, "positions_angstrom": {"Ge": [[12.893, 0.991, 0.05], [11.833, 5.171, 10.623], [0.095, 11.372, 11.977], [9.508, 11.296, 11.87], [12.378, 4.774, 5.766], [13.45, 6.242, 9.16], [9.836, 2.171, 12.447], [2.562, 6.816, 2.056], [3.709, 2.239, 0.855], [8.545, 7.609, 2.651], [11.411, 10.675, 5.929], [7.44, 9.619, 14.368], [0.915, 5.949, 6.29], [11.235, 9.404, 0.271], [9.01, 10.121, 5.817], [9.426, 13.843, 5.252], [3.851, 4.106, 7.931], [11.91, 9.91, 8.329], [9.708, 0.802, 1.667], [13.491, 9.837, 10.35], [0.206, 9.305, 1.304], [11.86, 0.804, 12.415], [2.666, 11.811, 0.062]], "Sb": [[8.706, 1.922, 10.05], [5.58, 9.414, 4.369], [8.759, 7.785, 7.207], [6.777, 6.082, 9.191], [0.961, 0.92, 14.433], [14.261, 4.144, 7.768], [12.116, 8.468, 12.402], [9.875, 3.368, 2.519], [6.289, 10.863, 9.601], [3.949, 8.094, 14.531], [11.732, 2.35, 4.539], [10.027, 4.578, 13.756], [9.946, 6.694, 11.662], [12.393, 1.322, 8.373], [5.44, 1.721, 11.631], [1.11, 13.308, 1.699], [4.174, 14.296, 8.2], [2.792, 3.0, 11.573], [8.105, 10.144, 3.275], [3.304, 10.643, 10.054], [7.203, 5.117, 13.531], [2.292, 12.696, 6.542], [0.52, 2.897, 2.037], [11.713, 12.919, 11.445], [14.475, 6.772, 12.916], [6.282, 2.475, 14.306], [1.566, 9.635, 13.584], [4.202, 10.353, 1.747], [7.859, 12.298, 6.885], [12.701, 10.784, 2.081], [10.666, 3.631, 8.781], [6.366, 5.061, 4.38], [0.821, 7.989, 9.745], [8.349, 0.471, 13.949], [1.692, 13.137, 10.569], [0.333, 8.574, 6.91], [4.77, 12.055, 12.863], [2.894, 1.192, 4.657]], "Se": [[10.294, 7.287, 1.023], [9.537, 11.081, 14.477], [12.64, 3.202, 0.987], [14.391, 5.308, 4.272], [3.943, 14.493, 12.961], [11.748, 14.133, 1.56], [13.436, 4.463, 12.299], [6.31, 11.76, 0.435], [12.328, 7.638, 7.409], [3.294, 5.798, 6.255], [7.258, 4.111, 11.045], [8.415, 13.88, 3.069], [0.276, 1.108, 3.891], [13.36, 12.153, 13.797], [3.036, 10.35, 7.445]], "Te": [[3.707, 13.882, 2.674], [7.273, 2.625, 3.399], [5.992, 8.294, 7.211], [9.611, 1.706, 6.258], [3.063, 4.493, 13.999], [3.593, 3.618, 3.2], [0.05, 12.754, 8.294], [10.368, 13.997, 9.13], [3.568, 5.393, 10.236], [9.159, 6.0, 4.659], [11.964, 13.075, 5.15], [7.408, 12.961, 11.248], [13.875, 1.391, 10.829], [5.631, 12.224, 5.119], [5.701, 0.755, 6.111], [9.55, 9.571, 9.45], [6.265, 6.546, 1.745], [1.84, 9.224, 3.362], [6.625, 9.006, 11.772], [14.389, 6.669, 1.218], [2.284, 1.89, 8.307], [12.364, 8.923, 4.208], [6.506, 3.884, 7.472]]}}, "run_times": ["melt and quench on a learned NEP in LAMMPS, and an anneal on PET-MAD-S 1.6, 6 runs (99 to 101 atoms): 763 to 1,038 s each on 4 vCPUs (AMD EPYC, Intel Xeon).", "r²SCAN+rVV10 relaxation in VASP, 6 runs (99 to 101 atoms): 697 to 1,914 s each on 16 vCPUs (AMD EPYC, Intel Xeon).", "r²SCAN response to a field in VASP, with no result, 3 runs: 98 to 18,355 s each on 16 vCPUs (AMD EPYC).", "r²SCAN+rVV10 elastic constants in VASP, 6 runs (99 to 101 atoms): 852 to 1,555 s each on 16 vCPUs (AMD EPYC, Intel Xeon).", "HSE06 levels in VASP, 4 runs (99 to 101 atoms): 207 to 248 s each on 16 vCPUs (AMD EPYC, Intel Xeon).", "r²SCAN optical spectrum in VASP, 4 runs (99 to 101 atoms): 506 to 636 s each on 16 vCPUs (AMD EPYC, Intel Xeon).", "r²SCAN response to a field in VASP (99 atoms): 5,581 s on 16 vCPUs (AMD EPYC)."]}